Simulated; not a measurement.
{"formula": "Rh2IrIn3", "space_group": "Cmmm", "property": "Mössbauer parameters", "of": {"nucleus": "193Ir"}, "method": {"name": "r²SCAN", "program": "dft", "known_error": "These runs use's own PAW data, which differ from the ground state's."}, "notes": ["Spin–orbit coupling is left out, which can move the gradients at and beside Ir and In. In our tests it moved some heavy elements' by next to nothing, and Bi's in Bi₂Se₃ by over half."], "values": {"sites": {"Ir": {"isomer_shift_mm_per_s": -1.58, "quadrupole_splitting_mm_per_s": -0.28, "Vzz_1e21_V_per_m2": -1.75, "asymmetry": 0.47, "Vzz_axis": "along c"}}}, "structure": {"cell": {"a": 4.56, "b": 13.679, "c": 6.367}, "sites": [["Rh", "2a", 0, 0, 0], ["Rh", "2d", 0, 0, 0.5], ["Rh", "4i", 0, 0.3332, 0], ["Ir", "4j", 0, 0.333, 0.5], ["In", "4l", 0, 0.5, 0.2486], ["In", "8n", 0, 0.1659, 0.2476]], "relaxed_in": "r²SCAN", "starting_structure": "a calculated one from the Alexandria database"}, "ground_state": {"method": "r²SCAN", "program": "dft", "energy_above_hull_meV_per_atom": 33, "magnetic_order": "none"}, "notes_on_the_results": {"notes": ["The parameters are for atoms at rest. Velocities are for the γ ray of 73 keV. The splitting has the sign of eQVzz, for the ground level's tabulated quadrupole moment Q of +751 mb (Stone, IAEA, INDC(NDS)-0833, 2021).", "At Ir, a coarser mesh of k-points changes the quadrupole splitting by 0.04 mm/s.", "By Löwdin's projections in the DFT code, Ir's d orbitals hold 8.26 electrons, and dxy + dx²−y² − (dxz + dyz)/2 − dz² is 0.00, with z along the axis of Vzz. These counts move charge from anions to cations, so they compare only between sites with like neighbours, and to about 0.03 electron. A positive imbalance makes Vzz more positive, but uneven p orbitals, which aren't counted, often outweigh it.", "The isomer shift is against Ir metal, from the density at the nucleus by a straight line that is fitted to the measured shifts of 7 sites. So few sites make the known error itself unsure, and five of them are complex ions, which we calculated in salts of our own choice."]}, "run_times": {"this_property": ["r²SCAN single point with electric field gradients (12 atoms, 960 k-points): 1.8 min on 4 vCPUs (Intel Xeon).", "r²SCAN single point with electric field gradients on a coarser k-mesh as a check (12 atoms, 432 k-points): 41 s on 4 vCPUs (Intel Xeon).", "r²SCAN single point (12 atoms, 432 k-points): 50 s on 4 vCPUs (AMD EPYC).", "Together these used 13 vCPU-minutes."]}}